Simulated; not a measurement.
{"material": "amorphous Ta₀.₈Zn₀.₂O₂.₂ on GaN", "family": "amorphous insulators on GaN and silicon carbide", "design": {"channel": "GaN", "host": "Ta", "guest": "Zn", "share": 0.2, "nitrogen": 0}, "what": "one cell of amorphous Ta₀.₈Zn₀.₂O₂.₂", "formula": "Ta24Zn6O66", "method": "Quenched from the melt with the learned potential PET-MAD, which also gave the vibrations, and relaxed with its cell in r²SCAN (our DFT code). The gap with vibrations is from one snapshot, so its difference from the gap at rest is noisy. A gap is at Γ. It passes over one filled level for every 20 anions, and up to as many empty ones that are spread over fewer than ten atoms. The optical permittivity is from r²SCAN in VASP.", "check_against_measurements": {"summary": "Barriers for holes were compared with 18 photoemission values from three groups, mostly of simple oxides on GaN. A change of insulator within one group's values was 0.63 eV off, against 1.03 eV for predicting no change, but among the metal oxides alone it was hardly better than predicting no change. Barriers for electrons failed the same check (1.6 eV off, no better than no change), and oxynitrides, the interface's own dipole and the other properties are unchecked.", "properties": {"barrier for holes": {"bar": "missed, with an error in a change of 0.63 eV, where 0.5 was allowed and predicting no change gives 1.03", "least_change_taken_as_resolved": "0.65 eV"}}, "failed": {"barrier for electrons": "an error in a change of 1.63 eV, against a bar of 0.50 and 1.60 for predicting no change"}}, "known_limit": "Against 12 measured cases on GaN and SiC, ten of this method's conduction edges were within about 0.8 eV, as often high as low. MgO's was about 3 eV too low, and that of an oxide of Al and Ti 1.5 eV too high. So a change in the barrier for electrons between insulators was no better than predicting none.", "caveats": ["By our own rule, a cell is partly crystallised if its cations' strongest Bragg peak is over half a perfect crystal's. Glassy ones have 0.15 to 0.4 of it, and some lie between.", "The hybrid's gaps of these glasses can miss those of real films by about 2 eV either way. Silica's is 9.9 eV against a measured 8.9 (Afanas'ev and Stesmans, 2000), and MgO's barriers on GaN are 2.3 eV for holes and 0.1 for electrons, against a measured 1.2 and 2.8 (Supardan and colleagues, 2019)."], "quench_ps": 15.0, "partly_crystallised": false, "density_g_cm3": 6.37, "optical_permittivity_zz": 3.639, "gap_ev": {"r2scan": 4.147, "hse06": 5.25, "dielectric_dependent_pbe0": 6.254, "dielectric_dependent_pbe0_with_vibrations": 5.885}, "cations": {"Ta": {"anions_around": 5.625, "median_bond_angstrom": 1.959}, "Zn": {"anions_around": 3.833, "median_bond_angstrom": 1.953}}, "largest_force_left_ev_angstrom": 0.123, "structure_from_learned_potential": {"lattice_angstrom": [[11.413, 0.0, 0.0], [0.0, 11.413, 0.0], [0.0, 0.0, 11.413]], "sites_fractional": [["Zn", 0.5784, 0.8675, 0.2548], ["Ta", 0.486, 0.899, 0.5405], ["O", 0.3076, 0.6366, 0.0029], ["Ta", 0.5557, 0.4623, 0.5684], ["O", 0.4041, 0.5367, 0.5686], ["O", 0.6367, 0.9794, 0.5028], ["O", 0.8794, 0.9137, 0.0926], ["Ta", 0.9174, 0.1554, 0.6104], ["O", 0.7108, 0.6915, 0.8332], ["O", 0.3497, 0.1594, 0.7806], ["O", 0.5722, 0.6268, 0.04], ["O", 0.3266, 0.2583, 0.4823], ["Ta", 0.6488, 0.8562, 0.7938], ["O", 0.8606, 0.144, 0.7691], ["O", 0.074, 0.9468, 0.3932], ["O", 0.204, 0.2899, 0.6576], ["O", 0.5391, 0.1589, 0.9277], ["O", 0.7353, 0.472, 0.1887], ["O", 0.4602, 0.4015, 0.9197], ["O", 0.5421, 0.7548, 0.4841], ["Ta", 0.6083, 0.1456, 0.5124], ["O", 0.6111, 0.2271, 0.7288], ["Ta", 0.3026, 0.1577, 0.6139], ["O", 0.2029, 0.1279, 0.0331], ["Ta", 0.2869, 0.4177, 0.5572], ["O", 0.9227, 0.689, 0.7178], ["Zn", 0.6537, 0.6114, 0.1849], ["O", 0.2057, 0.8942, 0.161], ["O", 0.156, 0.4973, 0.6193], ["O", 0.9552, 0.1349, 0.0557], ["Ta", 0.4737, 0.2631, 0.8151], ["Zn", 0.3201, 0.814, 0.2618], ["Zn", 0.5615, 0.0194, 0.0343], ["Ta", 0.7191, 0.1557, 0.8512], ["O", 0.0731, 0.27, 0.8887], ["O", 0.4581, 0.0828, 0.5796], ["O", 0.8667, 0.7663, 0.4765], ["Ta", 0.0666, 0.1061, 0.3399], ["O", 0.0934, 0.2274, 0.2291], ["O", 0.4536, 0.7837, 0.1619], ["O", 0.9144, 0.0719, 0.28], ["Ta", 0.4003, 0.0936, 0.2796], ["Ta", 0.0768, 0.2452, 0.0612], ["Ta", 0.3871, 0.4121, 0.2913], ["O", 0.0958, 0.9208, 0.9353], ["O", 0.395, 0.4905, 0.1525], ["O", 0.9581, 0.3759, 0.0781], ["Ta", 0.939, 0.8653, 0.9522], ["O", 0.6653, 0.9948, 0.1873], ["O", 0.7632, 0.2302, 0.1552], ["O", 0.9436, 0.9872, 0.6161], ["O", 0.6092, 0.4871, 0.7271], ["O", 0.7251, 0.8009, 0.6303], ["Zn", 0.0651, 0.6207, 0.6699], ["Ta", 0.4391, 0.742, 0.9968], ["O", 0.4251, 0.3489, 0.6648], ["O", 0.6646, 0.0124, 0.7645], ["O", 0.7409, 0.0576, 0.9822], ["O", 0.4114, 0.0341, 0.1294], ["O", 0.076, 0.7848, 0.598], ["O", 0.741, 0.2949, 0.9335], ["Ta", 0.3129, 0.4685, 0.9871], ["O", 0.7582, 0.5069, 0.9538], ["Ta", 0.2306, 0.9666, 0.0244], ["Ta", 0.8957, 0.8261, 0.6328], ["O", 0.3291, 0.8692, 0.5677], ["O", 0.949, 0.7107, 0.9747], ["O", 0.2366, 0.4453, 0.8441], ["O", 0.0043, 0.5033, 0.8063], ["O", 0.6075, 0.3168, 0.5251], ["O", 0.976, 0.3029, 0.6627], ["O", 0.0275, 0.1791, 0.4772], ["O", 0.2611, 0.453, 0.3934], ["O", 0.5477, 0.1488, 0.3645], ["O", 0.51, 0.4591, 0.3824], ["Ta", 0.7048, 0.7168, 0.4683], ["Ta", 0.0905, 0.3732, 0.7675], ["Ta", 0.6168, 0.5674, 0.877], ["O", 0.23, 0.766, 0.3892], ["O", 0.5763, 0.8635, 0.9463], ["O", 0.4802, 0.6629, 0.85], ["O", 0.3935, 0.2575, 0.2384], ["O", 0.6804, 0.7305, 0.3021], ["O", 0.2007, 0.0412, 0.5776], ["O", 0.2075, 0.3749, 0.0646], ["Ta", 0.175, 0.8696, 0.4974], ["Ta", 0.8119, 0.0697, 0.1461], ["O", 0.7787, 0.167, 0.53], ["Ta", 0.7965, 0.3756, 0.0748], ["O", 0.4449, 0.9377, 0.3577], ["Zn", 0.8817, 0.599, 0.8687], ["O", 0.3487, 0.8784, 0.9483], ["O", 0.2458, 0.0809, 0.3255], ["O", 0.8441, 0.8799, 0.8132], ["O", 0.6873, 0.5634, 0.5122], ["O", 0.5154, 0.8531, 0.699]]}, "structure_after_r2scan": {"lattice_angstrom": [[11.261, -0.505, -0.142], [-0.505, 11.884, -0.418], [-0.142, -0.418, 11.318]], "sites_fractional": [["Zn", 0.5949, 0.843, 0.2685], ["Ta", 0.4807, 0.9263, 0.5293], ["O", 0.3118, 0.6339, 0.0615], ["Ta", 0.5434, 0.4425, 0.5411], ["O", 0.3764, 0.4939, 0.5688], ["O", 0.6235, 0.0221, 0.5518], ["O", 0.8752, 0.926, 0.0802], ["Ta", 0.9063, 0.1452, 0.6213], ["O", 0.6482, 0.69, 0.7915], ["O", 0.3495, 0.2116, 0.7721], ["O", 0.5855, 0.6394, 0.0281], ["O", 0.2462, 0.255, 0.4643], ["Ta", 0.6399, 0.8534, 0.7756], ["O", 0.8384, 0.1317, 0.7754], ["O", 0.0785, 0.9597, 0.3909], ["O", 0.2095, 0.332, 0.6613], ["O", 0.5524, 0.217, 0.9155], ["O", 0.7515, 0.4625, 0.163], ["O", 0.4821, 0.4215, 0.9226], ["O", 0.5637, 0.8057, 0.4426], ["Ta", 0.6008, 0.1836, 0.5388], ["O", 0.6293, 0.2236, 0.7191], ["Ta", 0.2987, 0.1822, 0.6039], ["O", 0.2073, 0.1192, 0.0403], ["Ta", 0.2337, 0.4232, 0.5123], ["O", 0.9226, 0.6933, 0.7218], ["Zn", 0.6343, 0.5674, 0.1688], ["O", 0.2086, 0.898, 0.1596], ["O", 0.1158, 0.5128, 0.554], ["O", 0.9575, 0.1419, 0.0651], ["Ta", 0.4967, 0.2994, 0.7941], ["Zn", 0.318, 0.8141, 0.2554], ["Zn", 0.5762, 0.9829, 0.0535], ["Ta", 0.7061, 0.1567, 0.8706], ["O", 0.0893, 0.2808, 0.9121], ["O", 0.4306, 0.0901, 0.5641], ["O", 0.8618, 0.7497, 0.4777], ["Ta", 0.0971, 0.1181, 0.366], ["O", 0.1208, 0.2217, 0.2444], ["O", 0.46, 0.7897, 0.1658], ["O", 0.9404, 0.074, 0.2851], ["Ta", 0.4174, 0.0903, 0.2759], ["Ta", 0.0957, 0.2359, 0.0768], ["Ta", 0.3715, 0.3901, 0.2484], ["O", 0.098, 0.9156, 0.9338], ["O", 0.4623, 0.4886, 0.1578], ["O", 0.9966, 0.3684, 0.1184], ["Ta", 0.9374, 0.8594, 0.9482], ["O", 0.6815, 0.9757, 0.2124], ["O", 0.7821, 0.2205, 0.2022], ["O", 0.9339, 0.9831, 0.6193], ["O", 0.5632, 0.4513, 0.7251], ["O", 0.7241, 0.8163, 0.6191], ["Zn", 0.0377, 0.609, 0.651], ["Ta", 0.4394, 0.741, 0.9973], ["O", 0.4622, 0.2908, 0.5978], ["O", 0.6358, 0.0095, 0.8047], ["O", 0.7169, 0.0782, 0.0134], ["O", 0.4232, 0.0247, 0.116], ["O", 0.0689, 0.7976, 0.5922], ["O", 0.7878, 0.2921, 0.9566], ["Ta", 0.3439, 0.4899, 0.9992], ["O", 0.7503, 0.5161, 0.8979], ["Ta", 0.2436, 0.9634, 0.0276], ["Ta", 0.8989, 0.8248, 0.6354], ["O", 0.3208, 0.8899, 0.5706], ["O", 0.9359, 0.7138, 0.9772], ["O", 0.2407, 0.4553, 0.8725], ["O", 0.0218, 0.5059, 0.7929], ["O", 0.6593, 0.3437, 0.5148], ["O", 0.9776, 0.285, 0.693], ["O", 0.0187, 0.177, 0.4949], ["O", 0.2505, 0.4442, 0.3472], ["O", 0.5463, 0.161, 0.3773], ["O", 0.4855, 0.4211, 0.3806], ["Ta", 0.6944, 0.7138, 0.4596], ["Ta", 0.0992, 0.3724, 0.7867], ["Ta", 0.6036, 0.5626, 0.8697], ["O", 0.2169, 0.7784, 0.378], ["O", 0.5728, 0.8469, 0.9406], ["O", 0.4265, 0.622, 0.8747], ["O", 0.4013, 0.2399, 0.2218], ["O", 0.6782, 0.6882, 0.295], ["O", 0.1935, 0.057, 0.5816], ["O", 0.2614, 0.3797, 0.0964], ["Ta", 0.1696, 0.8792, 0.4927], ["Ta", 0.8229, 0.0646, 0.1669], ["O", 0.7769, 0.1759, 0.5352], ["Ta", 0.8308, 0.3425, 0.1128], ["O", 0.4421, 0.9465, 0.3554], ["Zn", 0.8983, 0.5891, 0.8624], ["O", 0.338, 0.8544, 0.9501], ["O", 0.2663, 0.0779, 0.3308], ["O", 0.8357, 0.875, 0.8114], ["O", 0.6422, 0.5824, 0.528], ["O", 0.5098, 0.8454, 0.6727]]}, "run_times": ["r²SCAN and HSE06 on the channel's crystal in our DFT code (4 atoms): 11 s on 16 vCPUs (Intel Xeon).", "melt, quench and vibrations of the glass with PET-MAD, 6 runs (96 atoms): 1,755 to 1,874 s each on 4 vCPUs (AMD EPYC).", "r²SCAN relaxation of the glass in our DFT code, 6 runs (96 atoms): 202 to 1,377 s each on 16 vCPUs (Intel Xeon).", "levels of the glass in our DFT code, once with HSE06 and twice with dielectric-dependent PBE0, 6 runs (96 atoms): 264 to 570 s each on 16 vCPUs (Intel Xeon).", "melt and quench of the insulator on the channel with PET-MAD, 10 runs (289 atoms): 1,245 to 1,993 s each on 16 vCPUs (AMD EPYC).", "r²SCAN relaxation of the stack in our DFT code, 10 runs (379 atoms): 379 to 1,254 s each on 16 vCPUs (Intel Xeon)."]}